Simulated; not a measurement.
{"formula": "La2Pd4Sb3As", "space_group": "P-4m2", "property": "Bader charges", "method": {"name": "r²SCAN, with Bader's analysis of the density", "program": "our DFT code", "known_error": "In our tests on over 100 crystals, our DFT code's and VASP's mean charges of an element differed by 0.01 e in the median, and by about 0.3 e at most, in perchlorates, where our DFT code's match a calculation with all the electrons."}, "notes": ["Sites are numbered by element in the order of the structure's list, and are given only where an element's atoms differ by 0.05 e or more.", "A Bader charge is not an oxidation state: in a salt it's usually smaller, and in an alloy it also counts how the atoms share the space.", "Our own script averages the atoms' charges, and gives any maximum of the density on a bond between two like atoms of a non-metal or metalloid to those atoms.", "Electrons between the atoms, as in an electride, count as an atom's unless the density has a maximum there.", "The values leave out spin–orbit coupling."], "values": {"mean_charges_e": {"La": 1.62, "Pd": -0.64, "Sb": -0.1, "As": -0.38}, "charges_of_unlike_sites_e": {"Sb1": 0.01, "Sb2": -0.15}, "mean_basin_volumes_Å3": {"La": 23.1, "Pd": 20.6, "Sb": 24.1, "As": 21.0}}, "structure": {"cell": {"a": 4.645, "c": 10.288}, "sites": [["La", "2g", 0, 0.5, 0.2527], ["Pd", "1a", 0, 0, 0], ["Pd", "1b", 0.5, 0.5, 0], ["Pd", "2g", 0, 0.5, 0.6147], ["Sb", "1c", 0.5, 0.5, 0.5], ["Sb", "2g", 0, 0.5, 0.8687], ["As", "1d", 0, 0, 0.5]], "relaxed_in": "r²SCAN", "starting_structure": "a calculated one from the Alexandria database"}, "ground_state": {"method": "r²SCAN", "program": "our DFT code", "energy_above_hull_meV_per_atom": 15, "magnetic_order": "none"}, "run_times": {"this_property": ["Our DFT code, r²SCAN single point with Bader charges (10 atoms, 384 k-points): 48 s on 4 vCPUs (AMD EPYC)."]}}